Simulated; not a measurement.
{"formula": "Ni2P2Se3S3", "space_group": "P1", "property": "electric field gradients and quadrupole couplings", "method": {"name": "r²SCAN+rVV10", "program": "our DFT code", "known_error": "In our tests on 74 crystals, none a known magnet or with a U, 83 quadrupole couplings lay typically 10% from the measured ones, but small ones can be far off, and in four salts with nearly degenerate d orbitals Fe's Mössbauer splittings were mostly 1.6 to 3 times too large."}, "notes": ["The gradients are for atoms at rest. Vzz is the tensor's principal value of largest size. A coupling is the size of eQVzz/h, for the isotope's tabulated quadrupole moment Q (Stone, IAEA, INDC(NDS)-0833, 2021). A site's number counts its element's sites in the structure's order.", "The gradients are those of the magnetic state, whose order, uneven filling of the orbitals or slight distortion can give a site a gradient or an asymmetry that the structure's symmetry forbids. Where it makes a site's atoms differ, the largest is given. An NQR line leaves out the hyperfine field of that order, which would split it.", "The remaining notes are on the crystal's structure and ground state.", "Without a U, the gap in r²SCAN+rVV10 of a compound with moments on an open d shell can be several times too narrow.", "r²SCAN+rVV10 can choose the wrong magnetic order, or give one to a crystal that really has none."], "caution": "Some of these results are doubtful; see the notes after them.", "values": {"sites": {"Ni1": {"Vzz_1e21_V_per_m2": -1.43, "asymmetry": 0.74, "isotope": "61Ni", "quadrupole_coupling_size_MHz": 5.6, "highest_NQR_line_MHz": 3.05}, "Ni2": {"Vzz_1e21_V_per_m2": 0.56, "asymmetry": 0.62, "isotope": "61Ni", "quadrupole_coupling_size_MHz": 2.21, "highest_NQR_line_MHz": 1.17}, "P1": {"Vzz_1e21_V_per_m2": -1.05, "asymmetry": 0.29}, "P2": {"Vzz_1e21_V_per_m2": -1.16, "asymmetry": 0.31}, "Se1": {"Vzz_1e21_V_per_m2": 42.6, "asymmetry": 0.07}, "Se2": {"Vzz_1e21_V_per_m2": 42.8, "asymmetry": 0.05}, "Se3": {"Vzz_1e21_V_per_m2": 42.3, "asymmetry": 0.07}, "S1": {"Vzz_1e21_V_per_m2": 17.6, "asymmetry": 0.13, "Vzz_axis": "along a (towards a neighbouring P)", "isotope": "33S", "quadrupole_coupling_size_MHz": 29.5, "highest_NQR_line_MHz": 14.8}, "S2": {"Vzz_1e21_V_per_m2": 17.8, "asymmetry": 0.15, "Vzz_axis": "along b (towards a neighbouring P)", "isotope": "33S", "quadrupole_coupling_size_MHz": 29.9, "highest_NQR_line_MHz": 15.0}, "S3": {"Vzz_1e21_V_per_m2": 17.7, "asymmetry": 0.11, "Vzz_axis": "towards a neighbouring P", "isotope": "33S", "quadrupole_coupling_size_MHz": 29.7, "highest_NQR_line_MHz": 14.9}}}, "structure": {"cell": {"a": 5.939, "b": 5.971, "c": 6.772, "alpha": 81.47, "beta": 73.55, "gamma": 60.52}, "sites": [["Ni", "1a", 0, 0, 0], ["Ni", "1a", 0.3332, 0.3441, 0.0014], ["P", "1a", 0.6251, 0.6572, 0.1618], ["P", "1a", 0.7108, 0.6722, 0.827], ["Se", "1a", 0.0968, 0.3228, 0.7473], ["Se", "1a", 0.2447, 0.0108, 0.2477], ["Se", "1a", 0.7422, 0.0269, 0.7486], ["S", "1a", 0.3914, 0.6734, 0.7688], ["S", "1a", 0.5988, 0.3244, 0.2279], ["S", "1a", 0.9367, 0.664, 0.2277]], "relaxed_in": "r²SCAN+rVV10", "starting_structure": "a calculated one from the Alexandria database"}, "ground_state": {"method": "r²SCAN+rVV10", "program": "our DFT code", "energy_above_hull_meV_per_atom": 5, "magnetic_order": "antiferromagnetic"}, "notes_on_the_results": {"notes": ["By Löwdin's projections, S1's p orbital along the axis of Vzz holds 1.17 electrons, and the two across it 1.70 each on average; S2's p orbital along the axis of Vzz holds 1.17 electrons, and the two across it 1.70 each on average; S3's p orbital along the axis of Vzz holds 1.17 electrons, and the two across it 1.71 each on average. These counts move charge from anions to cations, so they compare only between sites with like neighbours, and to about 0.03 electron. In our tests such counts followed large changes of a gradient, but not always those of about 10%.", "The gradient at Ni1 and Ni2 is less sure than the known error says. In our repeats of gradients over 0.3 × 10²¹ V/m² that passed our other checks, our DFT code's and VASP's sizes differed by over a quarter at 17 of 48 sites of Ni and 12 of 44 of Ir, against 4% of all others."]}, "run_times": {"this_property": ["Our DFT code, r²SCAN+rVV10 single point with electric field gradients (20 atoms, 100 k-points, spin-polarised): 70 s on 16 vCPUs (AMD EPYC).", "Our DFT code, r²SCAN+rVV10 single point (20 atoms, 100 k-points, spin-polarised): 99 s on 16 vCPUs (AMD EPYC).", "Together these used 45 vCPU-minutes."]}}